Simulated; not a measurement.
{"formula": "TiCrGe", "space_group": "I4/mmm", "property": "optical response and colour of a metal", "method": {"name": "r²SCAN", "program": "our DFT code", "known_error": "In our tests on 21 metals, its reflectance near 633 nm missed the measured one by 4 percentage points in the median, but by 19 to 28 in copper, TiN and AuAl₂, and in an earlier test by 38 in VN."}, "notes": ["The spectrum is that of independent particles, without local fields or spin–orbit coupling. The free electrons' damping isn't calculated, but taken as 0.1 eV. The transitions between bands are smeared by 0.1 eV, and their lifetimes, which would smooth peaks and dips, are left out.", "A reflectance is a flat surface's at normal incidence, and the colour is that of its mirror reflection in daylight. They and ε are means over polarisations. The film is free-standing and has that mean ε, and the sunlight is AM1.5G. The sphere is far smaller than the wavelength, and a value for a range is a mean over photon energy.", "These are the figures of the magnetic order that is given, and can change much with that order. The plasma energy and colour can be far off if the moments are false.", "The lowest plasmon is taken as the first energy at which ε₁ rises through zero with an ε₂ under 2, or under 5 if that zero is sharp. The strongest peak of energy loss can lie far higher. Over 8 eV ε₁ often grazes zero, so the plasmon can be many eV wide, and another zero could have counted. Its energy hasn't been tested against measurement.", "The remaining notes are on the crystal's structure and ground state.", "r²SCAN puts the magnetic metals Cr, Fe and Co too low in energy beside many of their compounds, so one that has been made can seem unstable, most of all where that element is among its competing phases.", "r²SCAN can give a metal moments that are too large, or that the real one lacks, and can choose the wrong order.", "r²SCAN's large moments on Cr made several metals' volumes over 5% too large in our tests."], "structure": {"cell": {"a": 3.632, "c": 13.859}, "sites": [["Ti", "4e", 0, 0, 0.1776], ["Cr", "4c", 0, 0.5, 0], ["Ge", "4e", 0, 0, 0.3653]], "relaxed_in": "r²SCAN", "starting_structure": "a calculated one from the Alexandria database"}, "values": {"unscreened_plasma_energy_of_free_electrons_eV": 3.25, "least_unscreened_plasma_energy_over_polarisations_eV": 2.49, "polarisation_of_plasmon_and_onset": "across c", "lowest_plasmon_eV": 18.29, "interband_onset_eV": null, "reflectance_percent": {"450 nm": 45, "550 nm": 50, "633 nm": 57, "650 nm": 57}, "permittivity_at_633_nm": {"ε1": -1.2, "ε2": 23}, "interband_ε2": {"0.5 eV": 40, "0.75 eV": 44, "1 eV": 35, "1.25 eV": 27, "1.5 eV": 25, "2 eV": 21, "3 eV": 14, "5 eV": 12}, "plasmonic_quality_−ε1/ε2_at_633_nm": 0.05, "colour_CIELAB": {"L*": 77, "a*": 3, "b*": 6, "C*": 7}, "sunlight_absorbed_by_an_opaque_piece_percent": 45, "daylight_through_a_10_nm_film_percent": 26, "width_of_hyperbolic_range_eV": 0.0, "absorption_of_a_small_sphere_in_water_um2_per_um3": {"400 to 700 nm": 15, "700 to 1350 nm": 4.8}, "mean_interband_ε2_from_800_to_2500_nm": 34}, "ground_state": {"method": "r²SCAN", "program": "our DFT code", "energy_above_hull_meV_per_atom": 2, "magnetic_order": "antiferromagnetic"}, "repeats": [{"of": "a metal's optical spectrum", "report": ["Where the record gives no value, any figure that this repeat has for it isn't a value either.", "Optical spectrum by independent particles, in VASP with r²SCAN, on the structure that r²SCAN relaxed in our DFT code, without local fields or spin–orbit coupling. It takes from our DFT code what the highest bands add to ε₁. The free electrons' damping isn't calculated, but taken as 0.1 eV. VASP smears the transitions by 0.25 eV, against 0.1 in our DFT code, so more of the lowest ones' absorption can show at 0.5 eV.", "The free electrons' plasma energy is 3.24 eV (3.6 across c and 2.4 along c). The plasmon is given for light polarised across c, where the crystal conducts best. That polarisation's ε₁ first rises through zero at 0.60 eV, but with an ε₂ of 42 that is too damped to count as a plasmon. The lowest zero that is sharp, or has little loss, is the plasmon at 18.23 eV.", "The transitions between bands give a mean ε₂ of 41 at 0.5 eV, 34 at 1 eV, 21 at 2 eV, 13 at 3 eV and 12 at 5 eV. For light polarised across c, their ε₂ is already over 1 at 0.3 eV, the lowest energy that is looked at, so no onset is given. A clear window, in which it stays under 1 just above the plasmon, is looked for only where the plasmon lies under 5 eV.", "At 633 nm (1.96 eV) the mean ε is 0.26 + 22i, which carries no surface plasmon at this wavelength, so that the quality −ε₁/ε₂ counts as 0, and a flat surface reflects 55%, as a mean over polarisations. By axis, ε is −0.93 + 22i across c and 2.6 + 22i along c. By axis it reflects 56% across c and 53% along c, a contrast of 3 points.", "It reflects 46% at 450 nm, 51% at 550 nm and 55% at 650 nm. In daylight that is a lightness L* of 77, with a* = 2 (red is positive and green negative) and b* = 6 (yellow is positive and blue negative), for a chroma of 6.", "An opaque piece absorbs 46% of sunlight (AM1.5G), and a free film 10 nm thick, with its ε averaged over directions, would pass 25% of daylight.", "A sphere of it in water, far smaller than the wavelength, has a cross-section for absorption, in μm² for each μm³, of 15 from 400 to 700 nm and 4.8 from 700 to 1350 nm, as means over photon energy. It has no strong, clear peak between 0.5 and 5 eV, but rises to 45 by 5 eV. The sphere's plasmon needs ε₁ near −3.5 and a small ε₂.", "From 800 to 2500 nm the transitions between bands give a mean ε₂ of 34. Within that range their ε₂ is 41 at 0.5 eV, 41 at 0.75 eV, 34 at 1 eV, 28 at 1.25 eV and 25 at 1.5 eV.", "From 6.54 eV to 7.02 eV, ε₁ is negative for one polarisation and positive for another, and that is the widest of several such stretches. But to count as hyperbolic it has to be larger in size than ε₂ in both, and no such range is 0.05 eV wide. Within that stretch it comes nearest at 6.78 eV, where ε is −1.0 + 7.0i across c and 0.79 + 6.8i along c.", "These values are from the mean of the spectra on several k-meshes, whose plasma energies are 3.2, 3.2 and 3.2 eV."]}], "notes_on_the_results": {"notes": ["The free electrons' plasma energy is 3.25 eV (3.6 across c and 2.5 along c). The plasmon is given for light polarised across c, where the crystal conducts best. That polarisation's ε₁ first rises through zero at 0.62 eV, but with an ε₂ of 39 that is too damped to count as a plasmon. The lowest zero that is sharp, or has little loss, is the plasmon at 18.29 eV.", "Up to 8 eV, the mean ε₂ of the transitions between bands has a local peak of 8.3 at 7.2 eV. For light polarised across c, the ε₂ of the transitions between bands is already over 1 at 0.3 eV, the lowest energy that is looked at, so no onset is given. A clear window, in which it stays under 1 just above the plasmon, is looked for only where the plasmon lies under 5 eV.", "At 633 nm, by axis, ε is −3.1 + 23i across c and 2.6 + 23i along c. Depending on the polarisation, it reflects 58% across c and 54% along c, a contrast of 4 points.", "The absorption of a small sphere of it in water has no strong, clear peak between 0.5 and 5 eV, but rises to 44 μm² per μm³ by 5 eV. The sphere's plasmon needs ε₁ near −3.5 and a small ε₂.", "From 6.58 eV to 7.05 eV, ε₁ is negative for one polarisation and positive for another, and that is the widest of several such stretches. But to count as hyperbolic it has to be larger in size than ε₂ in both, and no such range is 0.05 eV wide. Within that stretch it comes nearest at 6.67 eV, where ε is −1.2 + 6.7i across c and 1.0 + 5.7i along c."]}, "run_times": {"this_property": ["Our DFT code, r²SCAN single point with independent-particle optics (6 atoms, 1,125 k-points, 90 bands, k·p interpolation between the k-points, spin-polarised): 97 s on 16 vCPUs (Intel Xeon)."]}}